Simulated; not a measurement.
{"formula": "Sn3As2Te2S4", "space_group": "R-3m", "property": "orbital make-up of the electronic states", "method": {"name": "r²SCAN+rVV10, with Löwdin's projections of the states", "program": "our DFT code", "known_error": "In our tests on 61 crystals, our DFT code and VASP agreed within 0.05 eV on a centre and 1 point on a share nine times in ten, but another choice of orbitals often changes a share by 10 to 60% of itself, and typically moves a centre by 0.1 eV, or by 0.3 for an early metal's d and 0.7 for a metal's p."}, "notes": ["Our DFT code projects the states on free atoms' orbitals, made orthogonal by Löwdin's method, and our own script averages over energy, so counts and shares are approximate.", "A shell's centre is the mean energy of the middle 80% of its filled states, over all its element's atoms, and its marks are the means around their 10% and 90% points. Its count includes its share of the bonds, so a formally empty shell has one too.", "Energies are from the valence-band top, and states are counted down to −17 eV. A shell may have gaps between its marks, so its centre is a mean and needn't be a level. Weight in a distant band can pull a mark far out, and the centre too.", "The shares of the highest filled and the lowest empty state are means over any states that are degenerate with them. Those within 0.3 eV can differ, since a flatter band nearby can outweigh that state.", "The rest of the states lies in shells that aren't named, such as most elements' outer s, or in no orbital, as between the atoms.", "These states are calculated without spin–orbit coupling, which would split Sn 5p and Te 5p, and could mix or swap the make-up of the band edges.", "The remaining notes are on the crystal's structure and ground state.", "The ground state's two gaps alone don't show whether spin–orbit coupling has inverted the bands."], "caution": "The crystal's structure or ground state is in some doubt; see the notes after the results.", "structure": {"cell": {"a": 3.999, "c": 59.01}, "sites": [["Sn", "3a", 0, 0, 0], ["Sn", "6c", 0, 0, 0.2751], ["As", "6c", 0, 0, 0.4461], ["Te", "6c", 0, 0, 0.1939], ["S", "6c", 0, 0, 0.0856], ["S", "6c", 0, 0, 0.3622]], "relaxed_in": "r²SCAN+rVV10", "starting_structure": "a calculated one, made by putting other elements into a structure from the Materials Project or the Crystallography Open Database and relaxing it with the learned potential PET-OMat"}, "values": {"filled_shells": {"Sn 5s": {"electrons_per_atom": 1.9, "centre_eV": -6.0, "lower_mark_eV": -9.7, "upper_mark_eV": -0.9}, "Sn 5p": {"electrons_per_atom": 1.7, "centre_eV": null, "lower_mark_eV": null, "upper_mark_eV": -1.8}, "As 4s": {"electrons_per_atom": 1.9, "centre_eV": -11.02, "lower_mark_eV": -14.4, "upper_mark_eV": -3.3}, "As 4p": {"electrons_per_atom": 2.9, "centre_eV": null, "lower_mark_eV": null, "upper_mark_eV": -2.2}, "Te 5s": {"electrons_per_atom": 1.9, "centre_eV": -11.72, "lower_mark_eV": -13.7, "upper_mark_eV": -7.7}, "Te 5p": {"electrons_per_atom": 4.0, "centre_eV": -3.41, "lower_mark_eV": -7.1, "upper_mark_eV": -1.3}, "S 3p": {"electrons_per_atom": 4.6, "centre_eV": -3.78, "lower_mark_eV": -7.1, "upper_mark_eV": -1.4}}, "shares_within_0.3_eV_of_the_valence_band_top_percent": {"S 3p": 33, "Sn 5s": 23, "Te 5p": 18, "Sn 5p": 9, "As 4p": 8, "As 4s": 3, "Te 5s": 1, "the rest": 6}, "shares_within_0.3_eV_of_the_conduction_band_bottom_percent": {"As 4p": 40, "Sn 5p": 19, "Te 5p": 13, "S 3p": 9, "Te 5s": 6, "Sn 5s": 3, "As 4s": 1, "the rest": 10}, "shares_of_the_highest_filled_state_percent": {"Te 5p": 33, "S 3p": 19, "Sn 5s": 12, "Sn 5p": 10, "As 4p": 9, "As 4s": 7, "Te 5s": 1, "the rest": 9}, "shares_of_the_lowest_empty_state_percent": {"Sn 5p": 37, "As 4p": 25, "S 3p": 7, "Te 5s": 5, "Te 5p": 4, "Sn 5s": 2, "As 4s": 1, "the rest": 20}}, "ground_state": {"method": "r²SCAN+rVV10", "program": "our DFT code", "energy_above_hull_meV_per_atom": 87, "magnetic_order": "none"}, "notes_on_the_results": {"notes": ["Part of Sn 5p lies far down, among the s bands, which pull its lower mark down to −13.8 eV, and can pull its centre too, which comes out at −5.38 eV, so neither is given as a value.", "Part of As 4p lies far down, among the s bands, which pull its lower mark down to −10.4 eV, and can pull its centre too, which comes out at −4.72 eV, so neither is given as a value.", "The remaining notes are on the crystal's structure and ground state.", "In r²SCAN+rVV10, a gap as narrow as this crystal's is often half the real one, or less."]}, "run_times": {"this_property": ["Our DFT code, r²SCAN+rVV10 single point with density of states (11 atoms, 9×9×9 k-mesh, 16×16×16 k-mesh for the density of states): 50 s on 16 vCPUs (AMD EPYC)."]}}